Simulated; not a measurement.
{"formula": "FePd4Zn", "space_group": "P4/mmm", "property": "magnetic moments under pressure", "method": {"name": "r²SCAN, from cells of slightly less and more volume with the shape and atoms relaxed, at 0 K", "program": "dft", "known_error": "In our tests of r²SCAN on three strongly magnetic metals, the net moment's fall with pressure was within 12% of the measured one in two of them, but three times too small in YFe₂, and in 29 crystals whose d ln m/d ln V was 1 or more, another meta-GGA found no magnetic order in half, and typically differed by a factor of two in the rest."}, "notes": ["The remaining notes are on the crystal's structure and ground state.", "r²SCAN puts the magnetic metals Cr, Fe and Co too low in energy beside many of their compounds, so one that has been made can seem unstable, most of all where that element is among its competing phases.", "r²SCAN can give a metal moments that are too large, or that the real one lacks, and can choose the wrong order."], "caution": "The crystal's structure or ground state is in some doubt; see the notes after the results.", "values": {"log_moment_slope_with_log_volume": 0.18, "hydrostatic_bulk_modulus_GPa": 168}, "structure": {"cell": {"a": 2.896, "c": 10.226}, "sites": [["Fe", "1a", 0, 0, 0], ["Pd", "2g", 0, 0, 0.3452], ["Pd", "2h", 0.5, 0.5, 0.1548], ["Zn", "1d", 0.5, 0.5, 0.5]], "relaxed_in": "r²SCAN", "starting_structure": "a calculated one from the Alexandria database"}, "ground_state": {"method": "r²SCAN", "program": "dft", "energy_above_hull_meV_per_atom": 11, "magnetic_order": "antiferromagnetic", "kind_of_order_is_decided_in_this_method": false}, "notes_on_the_results": {"notes": ["With 2% less and more volume (steps of 0.02 in ln V), and the shape and atoms relaxed, in the same magnetic order, the pressure changes by +3.55 and −3.18 GPa, which is a bulk modulus of 168 GPa. Each 1% of volume changes a by 0.37% and c by 0.26%.", "The integral of the spin density's size, which is 0.72 μB per atom, changes by −0.36% when squeezed and by +0.36% when stretched, so d ln m/d ln V is 0.18.", "The remaining notes are on the crystal's structure and ground state.", "The magnetic order is undecided, since the lowest states are too close to rank with confidence."]}, "run_times": {"this_property": ["r²SCAN relaxation in a fixed cell, 7 runs (12 atoms, 576 k-points, spin-polarised): from 10 s (1 step) to 23 s (3 steps) on 16 vCPUs (AMD EPYC), summing to 2.1 min."]}}